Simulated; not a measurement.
{"formula": "CrF3", "space_group": "R-3c", "property": "relaxed structure and ground state", "method": {"name": "revPBE", "program": "dft", "in_general": "The crystal is relaxed with density functional theory in a plane-wave PAW code, using revPBE, a GGA functional, with spin. DFT starts from a learned potential's guess (PET-MAD or PET-OMat) where that lies near the starting structure, and from the starting structure too where the guess goes far. A few collinear magnetic orders are tried wherever a moment survives, and the relaxation keeps the starting symmetry unless such an order lowers it. All this is at 0 K, for perfectly ordered crystals, without zero-point energy, spin–orbit coupling, a Hubbard U or long-range dispersion forces."}, "structure": {"cell": {"a": 5.236, "c": 13.4}, "sites": [["Cr", "6b", 0, 0, 0], ["F", "18e", 0.4081, 0, 0.25]], "relaxed_in": "revPBE", "starting_structure": "a measured one from the Crystallography Open Database", "before_relaxation": {"space_group": "R-3c", "cell": {"a": 4.986, "c": 13.214}, "sites": [["Cr", "6b", 0, 0, 0], ["F", "18e", 0.3847, 0, 0.25]]}}, "values": {"volume_Å3_per_atom": 13.26, "density_g_per_cm3": 3.41, "formation_energy_eV_per_atom": -2.556, "band_gap_eV": 1.71, "least_direct_gap_eV": 1.72, "magnetic_order": "antiferromagnetic", "net_spin_moment_μB_per_formula_unit": 0.0, "largest_atomic_spin_moment_μB": 2.36}, "measured": ["Measured at an unlisted temperature: a = 4.986 Å and c = 13.214 Å (Acta Crystallographica B, 2004; COD 2102652). The relaxed volume is 11.8% larger. In the measured cell, the relaxed fractional coordinates put every atom within 0.12 Å of its measured place."], "notes_on_the_results": {"notes": ["Relaxed CrF₃: space group R-3c, 8 atoms in the primitive cell, 13.26 Å³ per atom, 3.41 g/cm³", "Neighbours: Cr has 6 F at 1.94 Å [CrF₆ octahedron]. F has 2 Cr at 1.94 Å (151° apart). The shortest Cr–Cr distance is 3.76 Å.", "Formation energy: −2.556 eV per atom, from antiferromagnetic bcc Cr (space group Im-3m) and F₂ molecules.", "Magnetism: antiferromagnetic, with no net moment. Spins are opposed in all of the Cr–Cr pairs at 3.76 Å and in none at 5.24 Å. The spins form alternating (001) layers, 2.2 Å apart. The pairs that F bridges at over 140° are Cr–F–Cr at 3.76 Å (151°), all opposed. The moments within atomic spheres, whose radii are about 0.4 of each atom's shortest bond and so grow with it, are Cr ±2.36 μB.", "This is the lowest state found from eight collinear starts. On the structure relaxed from parallel spins, rougher runs with fewer k-points give the states these energies in meV per Cr, by the share of Cr–Cr pairs that are opposed: this order (all at 3.73 Å and none at 5.18 Å), −11.6; 5/6 at 3.73 Å and 1/3 at 5.18 Å, −8.7; 2/3 at 3.73 Å and 2/3 at 5.18 Å, −7.2; 1/3 at 3.73 Å and 2/3 at 5.18 Å, −3.3; parallel, 0. With each relaxed and with the full k-points, this state lies 16.5 meV per Cr below parallel spins. The list leaves out further states, from −3.3 up.", "Band gap (revPBE): 1.71 eV, indirect, from the zone-boundary point k = (0, 0.5, 1) to Γ. The least direct gap is 1.72 eV, at the zone-boundary point k = (0, 0.5, 1). Here k is in the reciprocal axes of the conventional cell."]}, "run_times": {"this_calculation": ["The learned potential PET-OMat, first guess at the structure, which DFT may not use (8 atoms): 12 s on 4 vCPUs (Intel Xeon).", "revPBE single point, 11 runs: from 2 s (8 atoms, 4×4×4 k-mesh, spin-polarised, light settings) to 9 s (16 atoms, 32 k-points, spin-polarised, light settings) on 4 vCPUs, summing to 55 s.", "revPBE relaxation, 2 runs (8 atoms, 108 k-points, spin-polarised, 6 steps): 4 to 6 s each on 4 vCPUs (AMD EPYC).", "revPBE relaxation (16 atoms, 64 k-points, spin-polarised, 6 steps): 6 s on 16 vCPUs (AMD EPYC).", "revPBE single point with band energies, 2 runs (8 atoms, 7×7×7 k-mesh, spin-polarised): 5 s (bands at 11 k-points) and 7 s (bands at 92 k-points) on 4 vCPUs (AMD EPYC).", "Together these used 7.5 vCPU-minutes."]}}